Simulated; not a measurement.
{"formula": "MoS2", "space_group": "P6_3/mmc", "property": "core-level binding energy in X-ray photoemission", "of": {"line": "Mo 3d5/2"}, "method": {"name": "HSE06 without the valence electrons' spin–orbit coupling, with a core electron taken out of one atom in a supercell of 54 atoms, and the valence electrons relaxed (ΔSCF)", "program": "dft", "known_error": "In our tests without moments, this calculation in HSE06 put 15 measured lines of elements past Ti too low by 0.4 to 2.8 eV, so only differences between one element's crystals should be set against measurements."}, "notes": ["The hole leaves the supercell charged. The DFT code adds 0.14 eV for its periodic images, with the electrons' permittivity of 5.8 to 14.7 that it gives in r²SCAN.", "Counted from the valence band's top, an energy tells as much of that top as of the atom's charge, and a spectrum that is counted from the Fermi level would lie higher.", "The energies are the calculation's own, with no measured line to set their scale. In the supercell, the DFT code's search for a lower state of the electrons was off. Satellites, vibrations and surfaces are left out."], "caution": "The crystal's structure or ground state is in some doubt; see the notes after the results.", "structure": {"cell": {"a": 3.173, "c": 12.435}, "sites": [["Mo", "2c", "1/3", "2/3", 0.25], ["S", "4f", "1/3", "2/3", 0.6249]], "relaxed_in": "r²SCAN+rVV10", "starting_structure": "a measured one from the Crystallography Open Database"}, "values": {"binding_energy_from_the_valence_band_top_eV": 227.57, "counted_from": "the valence band's top"}, "ground_state": {"method": "r²SCAN+rVV10", "program": "dft", "energy_above_hull_meV_per_atom": 0, "magnetic_order": "none"}, "notes_on_the_results": {"notes": ["The same calculation in plain r²SCAN gives 229.25 eV. Part of that difference is the core's own, and alike in all of the element's crystals.", "The remaining notes are on the crystal's structure and ground state.", "At its size, the gap in r²SCAN+rVV10 is typically 20 to 40% too narrow, by our tests, and can be under half the real one."]}, "run_times": {"this_property": ["HSE06 single point (6 atoms, 162 k-points): 10 s on 16 vCPUs (AMD EPYC).", "r²SCAN DFPT permittivity and Born charges with their ground state (6 atoms, 363 k-points, 363-point k-mesh for the density and further k-points of its own for the field's response): 10 s on 16 vCPUs (AMD EPYC).", "pydefect, image-charge correction: 2 s on 4 vCPUs (AMD EPYC).", "HSE06 ΔSCF core-level binding energy from a ground state and a spin-polarised core-hole run (54 atoms, 18 k-points): 20 min on 32 vCPUs (AMD EPYC).", "r²SCAN+rVV10 single point (6 atoms, 162 k-points): 4 s on 4 vCPUs (AMD EPYC).", "r²SCAN single point (6 atoms, 162 k-points): 5 s on 4 vCPUs (AMD EPYC).", "r²SCAN ΔSCF core-level binding energy from a ground state and a spin-polarised core-hole run (54 atoms, 18 k-points): 95 s on 16 vCPUs (AMD EPYC).", "Together these used 11 vCPU-hours."]}}